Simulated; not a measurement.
{"formula": "Rb3InS3", "space_group": "C2/m", "property": "electronic permittivity and Born charges", "method": {"name": "HSE06 perturbation theory, with the ions held, on the structure from r²SCAN+rVV10", "program": "dft", "known_error": "In our tests of HSE06 on 19 crystals without moments, the electronic permittivity was typically 2% from the measured one, and at worst 35% too low."}, "notes": ["The indices and the reflectance, at normal incidence, hold well below the gap and above the vibrations, and the polarisability is by Clausius and Mossotti's relation. A single permittivity is a mean over directions, and the single index and the reflectance follow from the mean electronic permittivity. The principal indices are listed lowest first, and the birefringence is their spread.", "Tensors have x along a and y in the plane of a and b, and a Born tensor is that of the atom at its site's listed position, with a row for each direction of the field. An element's sites are numbered in the structure's order.", "The structure's stability wasn't tested in HSE06.", "The remaining notes are on the crystal's structure and ground state.", "The gap in r²SCAN+rVV10 is typically 20 to 30% too narrow, by our tests."], "structure": {"cell": {"a": 8.958, "b": 13.479, "c": 7.861, "beta": 101.36}, "sites": [["Rb", "4g", 0, 0.1768, 0], ["Rb", "4h", 0, 0.2465, 0.5], ["Rb", "4i", 0.3887, 0, 0.1458], ["In", "4i", 0.176, 0, 0.6486], ["S", "4i", 0.1013, 0, 0.3213], ["S", "8j", 0.199, 0.351, 0.2228]], "relaxed_in": "r²SCAN+rVV10", "starting_structure": "a calculated one from the Materials Project"}, "values": {"electronic_permittivity": 3.32, "refractive_index": 1.82, "principal_refractive_indices": [1.756, 1.826, 1.882], "birefringence": 0.126, "reflectance_below_the_gap": 0.085, "electronic_polarisability_Å3_per_formula_unit": 24.2, "electronic_permittivity_tensor": [[3.31, 0, 0.23], [0, 3.33, 0], [0.23, 0, 3.32]], "born_charges_e": [{"site": "Rb1", "mean": 1.24, "tensor": [[1.09, 0, -0.02], [0, 1.29, 0], [-0.05, 0, 1.34]]}, {"site": "Rb2", "mean": 1.13, "tensor": [[1.19, 0, -0.07], [0, 1.2, 0], [0.01, 0, 1.0]]}, {"site": "Rb3", "mean": 1.16, "tensor": [[1.36, 0, 0.04], [0, 0.96, 0], [0, 0, 1.17]]}, {"site": "In", "mean": 2.23, "tensor": [[2.17, 0, 0.79], [0, 2.29, 0], [0.79, 0, 2.21]]}, {"site": "S1", "mean": -1.97, "tensor": [[-2.2, 0, -0.07], [0, -1.36, 0], [-0.14, 0, -2.34]]}, {"site": "S2", "mean": -1.9, "tensor": [[-1.81, -0.37, -0.33], [-0.3, -2.19, -0.25], [-0.31, -0.29, -1.69]]}]}, "ground_state": {"method": "r²SCAN+rVV10", "program": "dft", "energy_above_hull_meV_per_atom": 0, "magnetic_order": "none"}, "run_times": {"this_property": ["HSE06 single point (14 atoms, 12 k-points): 12 s on 16 vCPUs (AMD EPYC).", "HSE06 DFPT permittivity and Born charges with their ground state (14 atoms, 12 k-points, further k-points of its own for the field's response): 71 s on 32 vCPUs (AMD EPYC).", "Together these used 41 vCPU-minutes."]}}